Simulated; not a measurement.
{"step": "CH3CH2C* → CH3CHC* + H*", "face": "Ru(0001)", "about": "Part of a network of reactions for the thermal atomic layer deposition of Ru on itself. The slab was cut from the crystal at rev-vdW-DF2's lattice (a = 2.711, c = 4.276 Å), and is 6.4 Å thick, with its lowest 50% of atoms held. In rev-vdW-DF2's tests of this slab with Cl, CO and an adatom, a finer k-mesh than the energies' moved an energy of adsorption by up to 0.01 eV (0.5%), a wider cell (where the site was the same) by 0.01 eV (0.6%), and more held layers by 0.07 eV (3.3%), where the percentages are of those energies' mean size.", "method": "Plane-wave PAW DFT in our DFT code. rev-vdW-DF2 made the structures and vibrations, from starts that learned potentials proposed, and r²SCAN+rVV10, optB88-vdW and RPBE are single points on those structures. optB88-vdW is close kin to rev-vdW-DF2, so their agreement shows little, and RPBE has no dispersion, so it binds large fragments too weakly. A star marks what is adsorbed. Each fragment is alone in its cell on a clean face, where a film that grows is crowded and rough. Energies are electronic, with no zero-point energy unless they say so. The slab is Ru64, with its lowest 32 atoms held, in a cell of 1.02 nm² by 25 Å, with a dipole correction. Its k-mesh is 2×2 shifted for structures and 3×3 shifted for energies, which are extrapolated from a Gaussian smearing of 0.2 eV. Each energy had a search for lower electronic states. rev-vdW-DF2's also tested for a magnet, and the other methods have spin only where it found one. Wavenumbers are with the slab held still, so by the reduced mass the stretch of a bond to one of its atoms is too low, by up to about half where that atom is much the lighter. Reactants and products are each at their lowest found, and apart, from runs that aren't among those timed here. Atoms count as bonded within 1.22 times the sum of their covalent radii plus 0.1 Å, and hollows of different stacking aren't told apart.", "search": "The learned potential PET-MAD began 18 scans and 40 guesses with the bonds half made, and refined the lowest, which it also tried at 24 other places. Another learned potential climbed from 32 copies of the lowest tops. DFT tried 1 of the lowest paths, and a lower one may exist. Moves between sites and conformers are taken to be faster than the step. One calculator jumped between all these structures, which is the likely cause of any warning on its trajectory's energy.", "known_errors": ["Against 15 barriers of small molecules on Ru, Rh, Ir and NiAl, derived from measurements (three are those of functionals that match molecular beams, one of them RPBE), the mean absolute error was 0.41 eV (46% of the mean size) in rev-vdW-DF2, 0.50 (55%) in r²SCAN+rVV10, 0.35 (39%) in optB88-vdW and 0.16 (18%) in RPBE. On average rev-vdW-DF2 put the 7 from the gas 0.56 eV (77%) too low, the 5 splittings on the surface 0.29 eV (31%) too low and the 3 recombinations 0.28 eV (22%) too high. In rev-vdW-DF2, 29 differences between them of over 0.2 eV (0.87 on average) were 58% off, and 86% had the right sign. So rev-vdW-DF2 missed our pass mark (0.2 eV and 25%, with differences under 50% off and 85% right in sign). RPBE met it. Trends between faces are barely tested. No measured case had a halogen, a precursor or a large ligand, or was on Mo or a silicide.", "A random 162 steps were searched again on PET-MAD alone, about three times as hard and from another seed. In rev-vdW-DF2 its top was over 0.1 eV lower (about 14% of a typical barrier) in 24, and that much higher in 11. Only 10 of the lower ones were converged saddles that lead to the products, and those were at most 0.5 eV lower.", "As a test of the program alone, VASP made r²SCAN+rVV10 single points on the same structures for 1099 steps of smaller fragments without spin. Its barriers differed from our DFT code's by a mean 0.004 eV (0.6% of their mean size), and by at most 0.03."], "outcome": "The top is a saddle that was converged on DFT's forces, with a negative curvature along its mode. DFT relaxations from its two sides gave the structures before and after it. Those could stop at 0.05 eV/Å, so either may be a shelf and no true minimum.", "top_above_the_reactants_eV": {"rev-vdW-DF2": 0.36, "r²SCAN+rVV10": 0.31, "optB88-vdW": 0.46, "RPBE": 0.55, "range": "0.24 eV, 57% of their mean size (0.15 eV without RPBE)"}, "reaction_energy_eV": {"rev-vdW-DF2": -0.2, "r²SCAN+rVV10": -0.27, "optB88-vdW": -0.11, "RPBE": 0.0, "range": "0.27 eV, 186% of their mean size (0.16 eV without RPBE)", "signs": "too near zero to tell"}, "rates": {"about": "By transition-state theory, at kT/h over the highest in free energy of the top and the two sides, with no tunnelling, diffusion or count of equivalent paths. Where two fragments meet, a constant is per site, and is to be multiplied by both coverages. The adsorbate's atoms vibrate harmonically on a rigid slab, with imaginary modes and those under 50 cm⁻¹ raised to that, which understates the entropy of what is loosely bound.", "°C": [200, 300, 400], "forward": {"rev-vdW-DF2_zero_point_change_to_the_top_eV": -0.15, "rev-vdW-DF2_prefactor_over_the_top_at_300_°C_per_s": "2.6e+12", "log10_rate_constant_per_s": {"rev-vdW-DF2": [10.1, 10.6, 10.9], "r²SCAN+rVV10": [10.6, 10.9, 11.2], "optB88-vdW": [9.1, 9.7, 10.1], "RPBE": [8.1, 8.9, 9.5], "range": [2.5, 2.0, 1.7], "range_without_RPBE": [1.5, 1.2, 1.1]}}, "backward": {"rev-vdW-DF2_zero_point_change_to_the_top_eV": 0.0, "rev-vdW-DF2_prefactor_over_the_top_at_300_°C_per_s": "9.0e+12", "log10_rate_constant_per_s": {"rev-vdW-DF2": [7.0, 8.1, 8.8], "r²SCAN+rVV10": [6.6, 7.8, 8.6], "optB88-vdW": [6.9, 8.0, 8.8], "RPBE": [7.1, 8.2, 8.9], "range": [0.5, 0.4, 0.3], "range_without_RPBE": [0.4, 0.3, 0.2]}}}, "in_rev-vdW-DF2": {"apart": {"CH3CH2C*": "C to 3 Ru", "CH3CHC*": "C to 3 Ru; C to 1 Ru", "H*": "H to 3 Ru"}, "along_the_path": {"before": {"eV_against_the_top_on_the_structures_mesh": -0.36, "parting_C2–H3_Å": 1.1, "bonded": "C to 3 Ru"}, "top": {"eV_against_the_top_on_the_structures_mesh": 0.0, "parting_C2–H3_Å": 1.6, "bonded": "C to 3 Ru; C to 1 Ru; H to 1 Ru"}, "after": {"eV_against_the_top_on_the_structures_mesh": -0.49, "parting_C2–H3_Å": 2.6, "bonded": "C to 3 Ru; C to 1 Ru; H to 3 Ru"}}, "at_the_top": {"bonds_to_the_slab_Å": {"C1–Ru(s)": [2.01, 2.01, 2.07], "C2–Ru(s)": [2.31], "H3–Ru(s)": [1.68]}, "own_bonds_Å": {"C1–C2": 1.44, "C2–H4": 1.1, "C2–C5": 1.51, "C5–H6": 1.1, "C5–H7": 1.1, "C5–H8": 1.1}, "bader_charge_e": -0.48, "bader_charges_e": {"C1": -0.51, "C2": -0.04, "H3": -0.06, "H4": 0.05, "C5": 0.03, "H6": 0.02, "H7": 0.01, "H8": 0.02}, "work_function_eV": {"clean": 5.3, "with_it": 4.7}, "d_band_centre_of_the_bonded_atoms_when_clean_eV": -1.46, "largest_move_of_a_slab_atom_Å": 0.13, "wavenumbers_cm-1": "809i 97 123 187 257 295 415 452 535 579 905 968 1037 1055 1185 1305 1350 1411 1421 1795 2908 2974 2991 3013", "structure_Å": "C1 0.00 0.00 1.26; C2 0.00 1.00 2.30; H3 0.11 2.44 1.62; H4 0.96 1.13 2.81; C5 -1.21 1.21 3.19; H6 -1.23 0.43 3.96; H7 -2.14 1.14 2.61; H8 -1.17 2.20 3.68; Ru(s) -1.43 -0.75 0.07; Ru(s) 1.44 -0.74 0.07; Ru(s) 0.01 1.72 0.11"}}, "run_times": ["a search for a fragment's poses with the learned potential PET-MAD (72 atoms): 168 s on 16 vCPUs (AMD EPYC).", "a search for a step's saddles with the learned potential PET-MAD (72 atoms): 721 s on 16 vCPUs (AMD EPYC).", "rev-vdW-DF2 search for a saddle and its ends in our DFT code, with the learned potential PET-MAD choosing the steps (72 atoms): 515 s on 16 vCPUs (Intel Xeon).", "rev-vdW-DF2 relaxation of a slab in our DFT code (64 atoms): 29 s on 16 vCPUs (AMD EPYC).", "rev-vdW-DF2 single point on a slab in our DFT code, with a search for lower electronic states, 3 runs (64 to 72 atoms): 18 to 319 s each on 16 vCPUs (AMD EPYC).", "r²SCAN+rVV10 single point on a slab in our DFT code, with a search for lower electronic states, 2 runs (64 to 72 atoms): 115 to 138 s each on 16 vCPUs (AMD EPYC).", "optB88-vdW single point on a slab in our DFT code, with a search for lower electronic states, 2 runs (64 to 72 atoms): 35 to 75 s each on 16 vCPUs (AMD EPYC, Intel Xeon).", "RPBE single point on a slab in our DFT code, with a search for lower electronic states, 2 runs (64 to 72 atoms): 31 to 39 s each on 16 vCPUs (AMD EPYC).", "searches for saddles and their ends with a learned potential, and not DFT (72 atoms): 31 s on one shared H100.", "rev-vdW-DF2 force constants of an adsorbate by finite differences in our DFT code, 2 runs (72 atoms): 274 to 296 s each on 16 vCPUs (AMD EPYC)."]}